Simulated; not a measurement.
{"formula": "PaPtBe", "space_group": "P6_3/mmc", "property": "Bader charges", "method": {"name": "r²SCAN, with Bader's analysis of the density", "program": "our DFT code", "known_error": "In our tests on over 100 crystals, our DFT code's and VASP's mean charges of an element differed by 0.01 e in the median, and by about 0.3 e at most, in perchlorates, where our DFT code's match a calculation with all the electrons."}, "notes": ["A Bader charge is not an oxidation state: in a salt it's usually smaller, and in an alloy it also counts how the atoms share the space.", "Our own script averages the atoms' charges, and gives any maximum of the density on a bond between two like atoms of a non-metal or metalloid to those atoms.", "Electrons between the atoms, as in an electride, count as an atom's unless the density has a maximum there.", "The values leave out spin–orbit coupling.", "The remaining notes are on the crystal's structure and ground state.", "Few compounds of Pa have been made, so a missing competing phase is likelier than usual.", "DFT can miss strong correlation in the 5f bands of protactinium, so the real states at the Fermi level may be quite different."], "caution": "The crystal's structure or ground state is in some doubt; see the notes after the results.", "values": {"mean_charges_e": {"Pa": 1.67, "Pt": -2.9, "Be": 1.22}, "mean_basin_volumes_Å3": {"Pa": 19.6, "Pt": 29.0, "Be": 4.3}}, "structure": {"cell": {"a": 4.235, "c": 6.808}, "sites": [["Pa", "2a", 0, 0, 0], ["Pt", "2c", "1/3", "2/3", 0.25], ["Be", "2d", "1/3", "2/3", 0.75]], "relaxed_in": "r²SCAN", "starting_structure": "a calculated one from the Open Quantum Materials Database"}, "ground_state": {"method": "r²SCAN", "program": "our DFT code", "energy_above_hull_meV_per_atom": 7, "magnetic_order": "ferromagnetic", "kind_of_order_is_decided_in_this_method": false}, "notes_on_the_results": {"notes": ["The remaining notes are on the crystal's structure and ground state.", "The magnetic order is undecided, since a rougher run with opposed spins, which are slight within the atomic spheres, ended near or below parallel spins and wasn't followed up. DFT often gives a metal weak moments that the real one lacks, so this one's may not be real.", "The moments vanish in a run with spin–orbit coupling, so the magnetic order that is given may exist only without it."]}, "run_times": {"this_property": ["Our DFT code, r²SCAN single point with Bader charges (6 atoms, 1,152 k-points, spin-polarised): 1.7 min on 4 vCPUs (Intel Xeon)."]}}